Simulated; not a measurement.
{"formula": "BaSrZnN2", "space_group": "I4mm", "property": "Raman spectrum", "method": {"name": "harmonic modes at Γ, from force constants, Born charges and Raman tensors by perturbation theory in r²SCAN, with Placzek's formula for a powder's areas at 532 nm and 300 K, off resonance", "program": "The DFT code, with our own scripts for the modes, their symmetries and their areas", "known_error": "In our tests on 40 insulators, half of 110 measured Raman lines were met within 1.4%, and nine in ten within 7%; the line of largest area was the one that is measured strongest in 8 of 10 crystals (whose spectra we took from memory), and no efficiency was set against a measured one."}, "notes": ["Strongest means of largest area. Widths aren't calculated, and a narrow line may stand taller.", "Only a few kinds of bond are examined in naming a mode's motion, so it may also stretch others."], "caution": "Some of these results are doubtful; see the notes after them.", "values": {"lines_allowed_by_symmetry": 8, "strongest_line_cm-1": 649, "strongest_line_percent_of_area": 36, "strongest_line_efficiency_1e-9_per_cm_per_sr": 1900, "total_efficiency_1e-9_per_cm_per_sr": 5300, "lines": [{"frequency_cm-1": 90, "symmetry": "E", "area_percent_of_strongest": 1, "kinetic_energy_and_motion": "N 36%, Sr 33%, Zn 30%"}, {"frequency_cm-1": 95, "symmetry": "E", "area_percent_of_strongest": 8, "kinetic_energy_and_motion": "Ba 46%, Sr 39%"}, {"frequency_cm-1": 145, "symmetry": "A1", "area_percent_of_strongest": 91, "kinetic_energy_and_motion": "Ba 51%, Sr 45%"}, {"frequency_cm-1": 149, "symmetry": "E", "area_percent_of_strongest": 24, "kinetic_energy_and_motion": "N 65%, Zn 25%; turns ZnN₂ groups"}, {"frequency_cm-1": 177, "symmetry": "A1", "area_percent_of_strongest": 11, "kinetic_energy_and_motion": "Zn 47%, Sr 28%, N 19%; shifts ZnN₂ groups"}, {"frequency_cm-1": 235, "symmetry": "E", "area_percent_of_strongest": 8, "kinetic_energy_and_motion": "N 79%, Zn 21%; bends ZnN₂ groups"}, {"frequency_cm-1": 649, "symmetry": "A1", "area_percent_of_strongest": 100, "kinetic_energy_and_motion": "N 84%, Zn 16%; stretches Zn–N"}, {"frequency_cm-1": 668, "symmetry": "A1", "area_percent_of_strongest": 35, "kinetic_energy_and_motion": "N 87%; stretches Zn–N"}], "optical_modes_by_where_symmetry_allows_them": {"Raman and infrared": "4A1 + 4E"}, "mean_electronic_permittivity": 6.06}, "structure": {"cell": {"a": 4.03, "c": 12.841}, "sites": [["Ba", "2a", 0, 0, 0], ["Sr", "2a", 0, 0, 0.3144], ["Zn", "2a", 0, 0, 0.6547], ["N", "2a", 0, 0, 0.5131], ["N", "2a", 0, 0, 0.7963]], "relaxed_in": "r²SCAN", "starting_structure": "a calculated one from the Open Quantum Materials Database"}, "ground_state": {"method": "r²SCAN", "program": "dft", "energy_above_hull_meV_per_atom": 33, "magnetic_order": "none"}, "notes_on_the_results": {"notes": ["The line at 145 cm⁻¹ is 91% as strong as the strongest, so a small error could make them change places.", "In the vibration at 649 cm⁻¹, with the largest move of an atom taken as 0.1 Å, the first-order changes of length include −0.01 to +0.12 Å for Zn–N (1.82 Å long) and −0.10 to 0.00 Å for Sr–N (2.55 to 2.86 Å long, and changing most at 2.55).", "For the three strongest lines, the sites with at least 15% of the kinetic energy are: N1 (83%) and Zn (16%) in the A1 line at 649 cm⁻¹; Ba (51%) and Sr (45%) in the A1 line at 145 cm⁻¹; N2 (86%) in the A1 line at 668 cm⁻¹. An element's sites are numbered in the structure's order.", "With a least direct gap of only 1.05 eV in r²SCAN, the Raman strengths are rough, and in our test a gap of 1.2 eV gave ZnO the wrong strongest line. They grow fast as a gap narrows, so any error in the gap shows in them, and a laser of 2.33 eV that is near the real gap, or above it, gives other strengths, by resonance.", "Polar modes are given at their transverse frequencies, with only the Raman area that is scattered within about 15 cm⁻¹ of those. Their longitudinal and oblique waves scatter at other frequencies, up to 761 cm⁻¹, and are left out of the lines, the total and the shares.", "A separate calculation of its harmonic spectrum, by frozen waves, found no imaginary mode at its own wavevectors.", "The remaining notes are on the crystal's structure and ground state.", "At its size, the gap in r²SCAN is typically 20 to 40% too narrow, by our tests, and can be under half the real one."]}, "run_times": {"this_property": ["r²SCAN DFPT Γ-point phonons, permittivity and Born charges with their ground state (5 atoms, 243 k-points, further k-points of its own for the field's response): 18 s on 16 vCPUs (Intel Xeon).", "r²SCAN DFPT Raman tensors and χ⁽²⁾ with their ground state (5 atoms, 6×6×6 k-mesh, 10×10×10 k-mesh for the density and further k-points of its own for the field's response): 58 s on 16 vCPUs (Intel Xeon).", "Together these used 20 vCPU-minutes."]}}